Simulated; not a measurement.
{"formula": "Ta4Fe7Ge6", "space_group": "Im-3m", "property": "Bader charges", "method": {"name": "r²SCAN, with Bader's analysis of the density", "program": "our DFT code", "known_error": "In our tests on over 100 crystals, our DFT code's and VASP's mean charges of an element differed by 0.01 e in the median, and by about 0.3 e at most, in perchlorates, where our DFT code's match a calculation with all the electrons."}, "notes": ["Sites are numbered by element in the order of the structure's list, and are given only where an element's atoms differ by 0.05 e or more.", "A range is over the atoms of one site, which the magnetic order or its distortion makes unlike.", "A Bader charge is not an oxidation state: in a salt it's usually smaller, and in an alloy it also counts how the atoms share the space.", "Our own script averages the atoms' charges, and gives any maximum of the density on a bond between two like atoms of a non-metal or metalloid to those atoms.", "Electrons between the atoms, as in an electride, count as an atom's unless the density has a maximum there.", "The values leave out spin–orbit coupling.", "The remaining notes are on the crystal's structure and ground state.", "r²SCAN puts the magnetic metals Cr, Fe and Co too low in energy beside many of their compounds, so one that has been made can seem unstable, most of all where that element is among its competing phases.", "r²SCAN can give a metal moments that are too large, or that the real one lacks, and can choose the wrong order."], "caution": "The crystal's structure or ground state is in some doubt; see the notes after the results.", "values": {"mean_charges_e": {"Ta": 1.2, "Fe": -0.11, "Ge": -0.67}, "charges_of_unlike_sites_e": {"Fe1": -0.04, "Fe2": -0.12, "Ge": {"from": -0.69, "to": -0.64}}, "mean_basin_volumes_Å3": {"Ta": 14.3, "Fe": 11.8, "Ge": 15.8}}, "structure": {"cell": {"a": 7.771}, "sites": [["Ta", "8c", 0.25, 0.25, 0.25], ["Fe", "2a", 0, 0, 0], ["Fe", "12d", 0.25, 0, 0.5], ["Ge", "12e", 0.3086, 0, 0]], "relaxed_in": "r²SCAN", "starting_structure": "a calculated one from the Alexandria database"}, "ground_state": {"method": "r²SCAN", "program": "our DFT code", "energy_above_hull_meV_per_atom": 105, "magnetic_order": "antiferromagnetic"}, "notes_on_the_results": {"notes": ["The remaining notes are on the crystal's structure and ground state.", "A non-collinear magnetic order, of which none was calculated, is likely to be lower.", "In its magnetic order, a distortion strains the crystal by up to 0.8% and shifts atoms by up to 0.01 Å, which is averaged out in the structure that is given."]}, "run_times": {"this_property": ["Our DFT code, r²SCAN single point with Bader charges (34 atoms, 256 k-points, spin-polarised): 7.2 min on 16 vCPUs (Intel Xeon)."]}}